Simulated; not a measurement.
{"formula": "ZrNiH3", "space_group": "Cmcm", "property": "Seebeck coefficient against doping and temperature", "of": {"carriers": "holes"}, "method": {"name": "Boltzmann equation at a constant relaxation time, on r²SCAN's bands with spin–orbit coupling", "program": "The DFT code and BoltzTraP2 26.3.1", "known_error": "In our tests on six undoped semimetals at 300 K, it had the wrong sign in four, and missed the measured coefficients by 9 to 177 μV/K. In later tests with the DFT code on ScAs and WSi₂, whose bands overlap by over 1 eV, it had the right signs, and missed their small coefficients by up to 7 μV/K. Our only test on a doped crystal whose bands overlap by over 0.1 eV in r²SCAN was Cu₃SbSe₄, which is really a semiconductor, and there it missed measured coefficients by up to 340 μV/K."}, "notes": ["Each mass is that of one parabolic band with as many holes and the same conductivity or Seebeck coefficient. Those are of the holes alone, and count the undoped crystal's own among them.", "The values without an axis are for grains of all orientations side by side.", "While one sign of carrier conducts, the coefficient depends on how the relaxation time changes with energy, and not on its length. The second set of values has scattering in proportion to the density of states, which in doped crystals missed measurements by more, nearly always falling short, and sometimes had the wrong sign. Among undoped semimetals it had the measured sign in CoSi, NbP, NbAs, TaAs and ScAs, but on r²SCAN's bands not in Fe₂VAl.", "Doping only moves the Fermi level in the static crystal's bands, which is crude at 10²¹ per cm³. Phonon drag and polarons are left out, and whether the crystal can be so doped or so heated isn't calculated."], "caution": "Some of these results are doubtful; see the notes after them.", "structure": {"cell": {"a": 3.503, "b": 10.458, "c": 4.3}, "sites": [["Zr", "4c", 0, 0.1386, 0.25], ["Ni", "4c", 0, 0.4306, 0.25], ["H", "4c", 0, 0.9308, 0.25], ["H", "8f", 0, 0.3133, 0.501]], "relaxed_in": "r²SCAN", "starting_structure": "a calculated one from the Materials Project"}, "values": {"net_doping_per_cm3": [1e+18, 1e+19, 1e+20, 1e+21], "seebeck_coefficient_microvolt_per_K": {"300 K": [1, 1, 1, 1], "600 K": [2, 2, 2, 3], "900 K": [4, 4, 4, 5]}, "seebeck_coefficient_with_scattering_by_density_of_states_microvolt_per_K": {"300 K": [-7, -7, -7, -9], "600 K": [-13, -13, -14, -15], "900 K": [-19, -19, -20, -21]}, "seebeck_coefficient_by_axis_microvolt_per_K": {"a": {"300 K": [8, 8, 8, 8], "600 K": [16, 16, 16, 16], "900 K": [23, 23, 23, 23]}, "b": {"300 K": [-9, -9, -9, -9], "600 K": [-17, -17, -17, -18], "900 K": [-23, -23, -23, -24]}, "c": {"300 K": [0, 0, 0, 0], "600 K": [1, 1, 1, 2], "900 K": [2, 2, 3, 3]}}, "conductivity_over_relaxation_time_1e18_per_ohm_m_s": {"300 K": [320, 320, 320, 320], "600 K": [320, 320, 320, 320], "900 K": [320, 320, 320, 320]}, "conductivity_over_relaxation_time_by_axis_1e18_per_ohm_m_s": {"a": {"300 K": [390, 390, 390, 400], "600 K": [390, 390, 390, 400], "900 K": [390, 390, 390, 400]}, "b": {"300 K": [240, 240, 240, 240], "600 K": [250, 250, 240, 240], "900 K": [250, 250, 250, 240]}, "c": {"300 K": [330, 330, 330, 330], "600 K": [330, 330, 330, 330], "900 K": [330, 330, 330, 340]}}, "undoped_seebeck_coefficient_microvolt_per_K": {"300 K": 1, "600 K": 2, "900 K": 4}, "undoped_seebeck_coefficient_with_scattering_by_density_of_states_microvolt_per_K": {"300 K": -7, "600 K": -13, "900 K": -19}, "undoped_seebeck_coefficient_by_axis_microvolt_per_K": {"a": {"300 K": 8, "600 K": 16, "900 K": 23}, "b": {"300 K": -9, "600 K": -17, "900 K": -23}, "c": {"300 K": 0, "600 K": 1, "900 K": 2}}, "undoped_conductivity_over_relaxation_time_1e18_per_ohm_m_s": {"300 K": 320, "600 K": 320, "900 K": 320}, "undoped_conductivity_over_relaxation_time_by_axis_1e18_per_ohm_m_s": {"a": {"300 K": 390, "600 K": 390, "900 K": 390}, "b": {"300 K": 240, "600 K": 250, "900 K": 250}, "c": {"300 K": 330, "600 K": 330, "900 K": 330}}, "undoped_carriers_of_each_sign_per_cm3": {"300 K": 7.3e+21, "600 K": 7.4e+21, "900 K": 7.5e+21}, "fermi_level_below_the_valence_band_top_eV": {"300 K": [0.92, 0.92, 0.93, 0.95], "600 K": [0.92, 0.92, 0.92, 0.95], "900 K": [0.91, 0.91, 0.92, 0.94]}, "conductivity_mass_in_electron_masses": {"300 K": [1.4, 1.4, 1.4, 1.4], "600 K": [1.4, 1.4, 1.4, 1.4], "900 K": [1.4, 1.4, 1.4, 1.5]}, "seebeck_mass_in_electron_masses": {"300 K": [1.6, 1.6, 1.6, 1.6], "600 K": [1.7, 1.7, 1.7, 1.7], "900 K": [1.7, 1.7, 1.7, 1.7]}, "highest_power_factor_over_relaxation_time_1e10_W_per_m_K2_s": {"300 K": 0.03, "600 K": 0.24, "900 K": 0.68}, "doping_at_that_power_factor_per_cm3": {"300 K": 1e+17, "600 K": 1e+21, "900 K": 1e+21}, "seebeck_coefficient_at_that_power_factor_microvolt_per_K": {"300 K": 1, "600 K": 3, "900 K": 5}, "overlap_of_these_bands_eV": 1.85}, "ground_state": {"method": "r²SCAN", "program": "dft", "energy_above_hull_meV_per_atom": 0, "magnetic_order": "none"}, "notes_on_the_results": {"notes": ["The undoped crystal's own electrons and holes change the coefficient by 10 μV/K or more up to 10²¹ per cm³ at 300 K, up to 10²¹ at 600 K and up to 10²¹ at 900 K, and the second set's often at heavier doping and lower temperature too. Those values hang on the overlap, and on giving electrons and holes the same relaxation time. r²SCAN can close a real gap.", "The bands have an overlap of 1.85 eV, against an overlap of 1.82 eV without spin–orbit coupling. A narrow gap or an overlap can change much with the method, and these results with it.", "Within 0.3 eV of their top, the valence bands have maxima at a point near k = (0.14, 0.99, 0.5) (2 valleys) and at the zone-boundary point k = (0, 1, 0.5) (one valley, 0.03 eV lower). Here k is in the reciprocal axes of the conventional cell. Valleys with a barrier of under 15 meV between them count as one.", "BoltzTraP2 interpolated the bands from 671 k-points that symmetry leaves distinct, and misses further points in and around the overlap by about 9 meV.", "If the real crystal has a gap, even HSE06 may leave it too narrow or closed, since the structure was relaxed without one, which can move the bonds that set it.", "The undoped values hang on the overlap, and the coefficient above all on the assumption that electrons and holes have the same relaxation time. At 300, 600 and 900 K the two sets disagree even in its sign, so the bands alone don't settle it.", "The highest power factor is sought among the dopings of 10¹⁷ to 10²¹ per cm³ that give the coefficient the carriers' own sign, and leave the Fermi level within 0.5 eV of the overlap. At 300, 600 and 900 K it is still rising at one of those limits. At 300, 600 and 900 K its coefficient is under 100 μV/K in size, so the carriers' own conduction of heat would leave a poor thermoelectric."]}, "run_times": {"this_property": ["r²SCAN+SOC single point with band energies, 4 runs (10 atoms, 648 k-points): from 11 s (bands at 47 k-points) to 19 s (bands at 297 k-points) on 16 vCPUs (AMD EPYC), summing to 63 s.", "BoltzTraP2, band interpolation and Boltzmann transport (10 atoms, 12 bands, 671 irreducible k-points): 43 s on 4 vCPUs (AMD EPYC).", "BoltzTraP2, band interpolation and search for valleys (10 atoms, 12 bands, 671 irreducible k-points): 28 s on 4 vCPUs (AMD EPYC).", "Together these used 22 vCPU-minutes."]}}